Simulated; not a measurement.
{"formula": "RuIr6Cu", "space_group": "P4/mmm", "property": "Mössbauer parameters", "of": {"nucleus": "99Ru"}, "method": {"name": "r²SCAN", "program": "dft", "known_error": "In our tests its isomer shifts missed 11 measured ones by 0.06 mm/s on average, of a range of 1.9."}, "notes": ["The parameters are for atoms at rest. Velocities are for the γ ray of 89.4 keV. The coupling is eQVzz, for the excited level's tabulated quadrupole moment Q of +231 mb (Stone, IAEA, INDC(NDS)-0833, 2021).", "The isomer shift is against Ru metal, from the density at the nucleus by a straight line that is fitted to the measured shifts of 11 sites. Four of those are complex ions, which we calculated in salts of our own choice. We haven't compared this nucleus's calculated couplings with measured ones.", "Spin–orbit coupling is left out, which can move the gradients at and beside Ir. In our tests it moved some heavy elements' by next to nothing, and Bi's in Bi₂Se₃ by over half."], "caution": "Some of these results are doubtful; see the notes after them.", "structure": {"cell": {"a": 3.817, "c": 7.615}, "sites": [["Ru", "1a", 0, 0, 0], ["Ir", "1c", 0.5, 0.5, 0], ["Ir", "1d", 0.5, 0.5, 0.5], ["Ir", "4i", 0, 0.5, 0.2479], ["Cu", "1b", 0, 0, 0.5]], "relaxed_in": "r²SCAN", "starting_structure": "a calculated one from the Alexandria database"}, "values": {"sites": {"Ru": {"isomer_shift_mm_per_s": -0.16, "quadrupole_coupling_mm_per_s": -0.04, "Vzz_1e21_V_per_m2": -0.57, "asymmetry": 0, "Vzz_axis": "along c"}}}, "ground_state": {"method": "r²SCAN", "program": "dft", "energy_above_hull_meV_per_atom": 70, "magnetic_order": "none"}, "notes_on_the_results": {"notes": ["At Ru, a coarser mesh of k-points changes the quadrupole coupling by 0.01 mm/s.", "By Löwdin's projections, Ru's d orbitals hold 7.18 electrons, and dxy + dx²−y² − (dxz + dyz)/2 − dz² is +0.03, with z along the axis of Vzz. These counts move charge from anions to cations, so they compare only between sites with like neighbours, and to about 0.03 electron. A positive imbalance makes Vzz more positive, but uneven p orbitals, which aren't counted, often outweigh it."]}, "run_times": {"this_property": ["r²SCAN single point with electric field gradients (8 atoms, 3,584 k-points): 12 s on 16 vCPUs (AMD EPYC).", "r²SCAN single point with electric field gradients (8 atoms, 1,690 k-points): 43 s on 4 vCPUs (Intel Xeon).", "r²SCAN single point (8 atoms, 810 k-points): 43 s on 4 vCPUs (Intel Xeon).", "Together these used 8.9 vCPU-minutes."]}}